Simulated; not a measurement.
{"formula": "C15H13Cl2NO2", "space_group": "P-1", "property": "refractive index and optical absorption", "method": {"name": "r²SCAN+rVV10 by independent particles, moved to HSE06's gap, without excitons, local fields, phonons or spin–orbit coupling", "program": "dft", "known_error": "In our tests on three crystals of molecules or rare-gas atoms the refractive index was 6 to 9% too high, partly because their relaxed cells are denser than the measured ones."}, "notes": ["Local fields, which are strong in a molecule or a molecular ion, would lower the index most along its bonds, and can halve the birefringence, though they hardly changed a carbonate's.", "The onsets rest on HSE06's gap, which is too narrow in such crystals, and leave out excitons, which lower a real edge and so take back much of that error, or reverse it. In our two tests, that gap lay 0.3 and 0.4 eV above the measured edge of absorption.", "Coordinates of k are in the reciprocal axes of the conventional cell.", "The remaining notes are on the crystal's structure and ground state.", "In a crystal of molecules, the gap in r²SCAN+rVV10 was typically 35 to 45% narrower than by G₀W₀ in our tests."], "structure": {"cell": {"a": 8.272, "b": 9.43, "c": 10.006, "alpha": 114.32, "beta": 102.26, "gamma": 102}, "sites": [["C", "2i", 0.0315, 0.3658, 0.2723], ["C", "2i", 0.0194, 0.1665, 0.7674], ["C", "2i", 0.0308, 0.9168, 0.1526], ["C", "2i", 0.0432, 0.7976, 0.4743], ["C", "2i", 0.1048, 0.6509, 0.4418], ["C", "2i", 0.0948, 0.8788, 0.3804], ["C", "2i", 0.1938, 0.0375, 0.2148], ["C", "2i", 0.259, -0.0014, 0.4393], ["C", "2i", 0.2963, 0.3538, 0.9788], ["C", "2i", 0.3105, 0.0784, 0.3578], ["C", "2i", 0.3316, 0.5135, 0.099], ["C", "2i", 0.3921, 0.2604, 0.0154], ["C", "2i", 0.4648, 0.5247, 0.72], ["C", "2i", 0.4492, 0.5745, 0.2468], ["C", "2i", 0.492, 0.6817, 0.8362], ["H", "2i", 0.0914, 0.3534, 0.3731], ["H", "2i", 0.0561, 0.1174, 0.9613], ["H", "2i", 0.0897, 0.7361, 0.8042], ["H", "2i", 0.1057, 0.8847, 0.5977], ["H", "2i", 0.0987, 0.2405, 0.5524], ["H", "2i", 0.1246, 0.3719, 0.2109], ["H", "2i", 0.1673, 0.3892, 0.8067], ["H", "2i", 0.2324, 0.0978, 0.1493], ["H", "2i", 0.3462, 0.0296, 0.5524], ["H", "2i", 0.3761, 0.4812, 0.6041], ["H", "2i", 0.4394, 0.1698, 0.4034], ["H", "2i", 0.4229, 0.7588, 0.8125], ["H", "2i", 0.4683, 0.6974, 0.335], ["O", "2i", 0.0162, 0.4868, 0.6796], ["O", "2i", 0.2453, 0.6551, 0.5127], ["N", "2i", 0.1782, 0.2965, 0.8309], ["Cl", "2i", 0.2215, 0.6386, 0.0642], ["Cl", "2i", 0.3695, 0.0683, 0.8704]], "relaxed_in": "r²SCAN+rVV10", "starting_structure": "a measured one from the Crystallography Open Database"}, "values": {"refractive_index_at_long_wavelengths": 1.8, "electronic_permittivity": 3.25, "refractive_index_at_589_nm": 1.85, "refractive_index_at_589_nm_by_polarisation": {"at 33° from a": 1.69, "at 3° from b": 1.88, "at 53° from c": 1.98}, "birefringence_at_long_wavelengths": 0.257, "birefringence_at_589_nm": 0.295, "abbe_number": 21, "onset_of_direct_absorption_at_1_per_μm_eV": 4.07, "onset_above_band_gap_eV": 0.08, "onset_of_direct_absorption_at_10_per_μm_eV": 4.26, "direct_absorption_at_589_nm_per_μm": 0, "efficiency_of_an_ideal_solar_cell_0.5_μm_thick_by_direct_absorption_percent": 0.0}, "ground_state": {"method": "r²SCAN+rVV10", "program": "dft", "energy_above_hull_meV_per_atom": 249, "magnetic_order": "none"}, "notes_on_the_results": {"notes": ["Every transition is moved up by 0.77 eV, which makes the least direct gap 4.04 eV, as in HSE06. The band gap in HSE06 is 3.99 eV, and without phonons nothing is absorbed between the two.", "The transition across r²SCAN+rVV10's least direct gap, at the zone-boundary point k = (0, 0, 0.5), is forbidden or nearly so: its Kane energy 2|p|²/m is under 0.01 eV. The first transition at that point whose mean Kane energy is 1 eV or more lies 0.75 eV higher.", "Some polarisation reaches 1 per μm at 4.05 eV, and at 4.29 eV all of them do, a spread of 0.25 eV. The first polarisation lies nearly perpendicular to the ab plane and the last at 36° from c, 72° apart.", "Up to 11 eV, the mean ε₂, smoothed by 0.1 eV, has 6 peaks, of which the lowest in energy and the most prominent are 3.1 at 4.6 eV, 4.5 at 5.7 eV, 2.0 at 6.5 eV and 1.4 at 7.9 eV.", "The remaining notes are on the crystal's structure and ground state.", "Its volume ends 6% smaller than in the measured structure from which it began. The calculation leaves out thermal and zero-point expansion."]}, "run_times": {"this_property": ["HSE06 single point with band energies (66 atoms, 12 k-points, bands at 6 k-points): 38 s on 32 vCPUs (Intel Xeon).", "r²SCAN+rVV10 single point with independent-particle optics (66 atoms, 36 k-points, 263 bands, k·p interpolation between the k-points): 2.0 min on 16 vCPUs (Intel Xeon).", "r²SCAN+rVV10 single point with independent-particle optics (66 atoms, 36 k-points, 1 k-point for the optics, 92 empty bands): 61 s on 16 vCPUs (Intel Xeon).", "Together these used 69 vCPU-minutes."]}}